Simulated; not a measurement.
{"formula": "BaFe3(CO3)4", "space_group": "R3", "property": "effective masses", "method": {"name": "r²SCAN+U without spin–orbit coupling or phonons, as the bare bands' conductivity masses, averaged over each edge's carriers at 300 K", "program": "The DFT code and BoltzTraP2 26.3.1"}, "notes": ["A carrier's mass is the harmonic mean over directions.", "The distance to the next band is the least at one k-point, among the states within 0.1 eV of the edge.", "The masses are averaged over magnetic domains.", "The moments are held in their order, which a real crystal may have lost at 300 K. Another order, even of nearly the same energy, can halve or double a heavy mass.", "Values are capped at 50 mₑ. A heavier mass is only rough, and the interpolation's noise can make it far too light.", "These masses can depend strongly on the U, and with the same U two codes differed by a quarter in one of our tests. Real carriers in such a crystal may hop as small polarons, which are left out.", "The remaining notes are on the crystal's structure and ground state.", "In our tests on oxides, the gap in r²SCAN with a U missed measured ones by 0.5 eV on average, and was about as often too wide as too narrow.", "r²SCAN+U can choose the wrong magnetic order, or give one to a crystal that really has none.", "With a U, an order of the d orbitals can distort a crystal far more than it really does."], "caution": "Some of these results are doubtful; see the notes after them.", "values": {"electron_mass_mₑ": 11, "electron_masses_by_direction_mₑ": {"in the ab plane": 9.6, "along c": 14}, "electron_density_of_states_mass_mₑ": 8.7, "effective_density_of_conduction_states_at_300_K_per_cm3": 6.4e+20, "distance_to_the_next_conduction_band_of_its_spin_eV": 0.02, "hole_mass_mₑ": "over 50", "hole_masses_by_direction_mₑ": {"in the ab plane": "over 50", "along c": "over 50"}, "hole_density_of_states_mass_mₑ": 24, "effective_density_of_valence_states_at_300_K_per_cm3": 2.9e+21, "distance_to_the_next_valence_band_of_its_spin_eV": 0.01}, "structure": {"cell": {"a": 9.743, "c": 8.266}, "sites": [["Ba", "3a", 0, 0, 0], ["Fe", "9b", 0.0087, 0.55, 0.0281], ["C", "3a", 0, 0, 0.5325], ["C", "9b", 0.1227, 0.3401, 0.8643], ["O", "9b", 0.0033, 0.1936, 0.2234], ["O", "9b", 0.0121, 0.5918, 0.5425], ["O", "9b", 0.1135, 0.4362, 0.4961], ["O", "9b", 0.1335, 0.1318, 0.5331]], "relaxed_in": "r²SCAN+U (U = 2.5 eV on Fe)", "starting_structure": "a calculated one from the Alexandria database"}, "ground_state": {"method": "r²SCAN+U", "program": "dft", "energy_above_hull_meV_per_atom": 46, "magnetic_order": "antiferromagnetic"}, "notes_on_the_results": {"notes": ["Holes: 110 mₑ in the ab plane and 64 along c, with a harmonic mean of 91. Their density-of-states mass, with all bands and valleys, is 24.0 mₑ. At the edge's own wavevector, the next band of its spin lies 0.06 eV lower. Among the states within 0.1 eV of the edge, that vertical distance falls to about 0.01 eV.", "The magnetic cell is twice as large as the crystal's primitive cell. That folds the bands, so the next band can be the same one, brought from another wavevector.", "The remaining notes are on the crystal's structure and ground state.", "The crystal's relaxation began in space group R32 with 20 atoms in the primitive cell, and didn't keep that symmetry."], "on_the_method": {"known_error": "We have no test on magnets or on bands as narrow as its electrons' and holes', whose masses depend strongly on the functional and the U, and whose real carriers often hop as small polarons."}}, "run_times": {"this_property": ["r²SCAN+U single point with band energies, 5 runs (40 atoms, 88 k-points, spin-polarised): from 95 s (bands at 1 k-point) to 7.7 min (bands at 320 k-points) on 16 vCPUs (AMD EPYC), summing to 25 min.", "BoltzTraP2, band interpolation and Boltzmann transport (40 atoms, 18 bands, 339 irreducible k-points): 6 s on 4 vCPUs (AMD EPYC).", "Together these used 6.7 vCPU-hours."]}}